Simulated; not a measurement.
{"formula": "Ba2MgPd4Sb3", "space_group": "P-4m2", "property": "plasma frequency and Fermi velocity", "method": {"name": "r²SCAN", "program": "The DFT code and BoltzTraP2 26.3.1", "known_error": "In our tests on 28 metals, its plasma frequencies missed the measured ones by 13% in the median and were mostly too high, most of all in the magnets Fe and FeSn, at 1.7 and 2.6 times the measured."}, "notes": ["BoltzTraP2 interpolated the bands from 550 irreducible k-points. The sums over the Fermi surface are at 300 K, without spin–orbit coupling. The plasma frequency is Drude's, unscreened. All electrons are taken to have one mean free path λ, which isn't calculated. Correlations that make electrons heavier are left out."], "values": {"plasma_frequency_eV": 3.68, "rms_fermi_velocity_1e5_m_per_s": 5.06, "resistivity_times_mean_free_path_1e-16_ohm_m2": 20.4, "lowest_plasma_frequency_eV": 2.22, "highest_plasma_frequency_eV": 4.22, "resistivity_times_mean_free_path_along_best_axis_1e-16_ohm_m2": 15.6, "resistivity_times_mean_free_path_along_worst_axis_1e-16_ohm_m2": 53.9}, "structure": {"cell": {"a": 4.705, "c": 10.85}, "sites": [["Ba", "2g", 0, 0.5, 0.2576], ["Mg", "1a", 0, 0, 0], ["Pd", "1c", 0.5, 0.5, 0.5], ["Pd", "1d", 0, 0, 0.5], ["Pd", "2g", 0, 0.5, 0.8758], ["Sb", "1b", 0.5, 0.5, 0], ["Sb", "2g", 0, 0.5, 0.6248]], "relaxed_in": "r²SCAN", "starting_structure": "a calculated one from the Alexandria database"}, "ground_state": {"method": "r²SCAN", "program": "dft", "energy_above_hull_meV_per_atom": 19, "magnetic_order": "none"}, "notes_on_the_results": {"notes": ["The plasma frequency is 4.22 eV in the ab plane and 2.22 along c, with a root mean square of 3.68. On their own k-mesh, these sums have 0.48 states per eV and atom at the Fermi level.", "The resistivity times λ is 15.6 × 10⁻¹⁶ Ω m² in the ab plane and 53.9 along c, with a harmonic mean of 20.4."]}, "run_times": {"this_property": ["r²SCAN single point with band energies (10 atoms, 196 k-points, bands at 40 k-points): 32 s on 4 vCPUs (AMD EPYC).", "r²SCAN single point with band energies, 6 runs (10 atoms, 196 k-points): from 11 s (bands at 93 k-points) to 37 s (bands at 320 k-points) on 16 vCPUs (AMD EPYC), summing to 2.9 min.", "BoltzTraP2, band interpolation and Boltzmann transport, 4 runs (10 atoms, 5 bands): from 3 s (40 irreducible k-points) to 7 s (550 irreducible k-points) on 4 vCPUs (AMD EPYC), summing to 19 s.", "Together these used 50 vCPU-minutes."]}}